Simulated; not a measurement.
{"formula": "PrGa", "space_group": "Cmcm", "property": "optical response and colour of a metal", "method": {"name": "r²SCAN", "program": "our DFT code", "known_error": "In our tests on 21 metals, its reflectance near 633 nm missed the measured one by 4 percentage points in the median, but by 19 to 28 in copper, TiN and AuAl₂, and in an earlier test by 38 in VN."}, "notes": ["The spectrum is that of independent particles, without local fields or spin–orbit coupling. The free electrons' damping isn't calculated, but taken as 0.1 eV. The transitions between bands are smeared by 0.1 eV, and their lifetimes, which would smooth peaks and dips, are left out.", "A reflectance is a flat surface's at normal incidence, and the colour is that of its mirror reflection in daylight. They and ε are means over polarisations. The film is free-standing and has that mean ε, and the sunlight is AM1.5G. The sphere is far smaller than the wavelength, and a value for a range is a mean over photon energy.", "These are the figures of the magnetic order that is given, and can change much with that order. The plasma energy and colour can be far off if the moments are false. The 4f electrons of Pr are held in the core, so every transition from or to them is missing.", "The lowest plasmon is taken as the first energy at which ε₁ rises through zero with an ε₂ under 2, or under 5 if that zero is sharp. The strongest peak of energy loss can lie far higher. Over 8 eV ε₁ often grazes zero, so the plasmon can be many eV wide, and another zero could have counted. Its energy hasn't been tested against measurement.", "The remaining notes are on the crystal's structure and ground state.", "Pr is calculated as trivalent, with its 4f electrons held in the core, so their moment and levels are left out. Its PAW file is pslibrary's, regenerated with an added f projector that was set by agreement with VASP."], "caution": "The crystal's structure or ground state is in some doubt; see the notes after the results.", "structure": {"cell": {"a": 4.512, "b": 11.367, "c": 4.211}, "sites": [["Pr", "4c", 0, 0.1402, 0.25], ["Ga", "4c", 0, 0.4314, 0.25]], "relaxed_in": "r²SCAN", "starting_structure": "a calculated one from the Materials Project"}, "values": {"unscreened_plasma_energy_of_free_electrons_eV": 2.92, "least_unscreened_plasma_energy_over_polarisations_eV": 2.62, "polarisation_of_plasmon_and_onset": "along c", "lowest_plasmon_eV": 12.69, "interband_onset_eV": null, "reflectance_percent": {"450 nm": 44, "550 nm": 42, "633 nm": 44, "650 nm": 44}, "permittivity_at_633_nm": {"ε1": 4.0, "ε2": 14}, "interband_ε2": {"0.5 eV": 32, "0.75 eV": 29, "1 eV": 27, "1.25 eV": 20, "1.5 eV": 15, "2 eV": 14, "3 eV": 11, "5 eV": 11}, "colour_CIELAB": {"L*": 72, "a*": 2, "b*": 0, "C*": 2}, "sunlight_absorbed_by_an_opaque_piece_percent": 51, "daylight_through_a_10_nm_film_percent": 33, "width_of_hyperbolic_range_eV": 0.0, "absorption_of_a_small_sphere_in_water_um2_per_um3": {"400 to 700 nm": 16, "700 to 1350 nm": 7.2}, "mean_interband_ε2_from_800_to_2500_nm": 24}, "ground_state": {"method": "r²SCAN", "program": "our DFT code", "energy_above_hull_meV_per_atom": 0, "magnetic_order_without_4f_moments": "ferromagnetic"}, "notes_on_the_results": {"notes": ["The free electrons' plasma energy is 2.92 eV (2.6 along a, 2.7 along b and 3.4 along c). The plasmon is given for light polarised along c, where the crystal conducts best. That polarisation's ε₁ first rises through zero at 0.70 eV, but with an ε₂ of 39 that is too damped to count as a plasmon. The lowest zero that is sharp, or has little loss, is the plasmon at 12.69 eV.", "For light polarised along c, the ε₂ of the transitions between bands is already over 1 at 0.3 eV, the lowest energy that is looked at, so no onset is given. A clear window, in which it stays under 1 just above the plasmon, is looked for only where the plasmon lies under 5 eV.", "At 633 nm, by axis, ε is 5.1 + 14i along a, 2.4 + 18i along b and 4.4 + 12i along c. Depending on the polarisation, it reflects 43% along a, 50% along b and 39% along c, a contrast of 10 points by the unrounded values.", "The absorption of a small sphere of it in water has no strong, clear peak between 0.5 and 5 eV, but rises to 48 μm² per μm³ by 5 eV. The sphere's plasmon needs ε₁ near −3.5 and a small ε₂.", "From 0.81 eV to 1.60 eV, ε₁ is negative for one polarisation and positive for another, and that is the widest of several such stretches. But to count as hyperbolic it has to be larger in size than ε₂ in both, and no such range is 0.05 eV wide. Within that stretch it comes nearest at 0.95 eV, where ε is 7.8 + 28i along a, 11 + 26i along b and −16 + 37i along c.", "The remaining notes are on the crystal's structure and ground state.", "Learned potentials relaxed some other structures of this formula and put them higher, and DFT didn't calculate them, so one may still be lower.", "DFT often gives a metal weak moments, outside its 4f shells, that the real one lacks, so this one's may not be real."]}, "run_times": {"this_property": ["Our DFT code, r²SCAN single point with independent-particle optics (4 atoms, 1,944 k-points, 41 empty bands, spin-polarised): 4.9 min on 16 vCPUs (AMD EPYC)."]}}